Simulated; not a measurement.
{"formula": "Ca3ZnAl", "space_group": "Cmcm", "property": "Bader charges", "method": {"name": "r²SCAN, with Bader's analysis of the density", "program": "our DFT code", "known_error": "In our tests on over 100 crystals, our DFT code's and VASP's mean charges of an element differed by 0.01 e in the median, and by about 0.3 e at most, in perchlorates, where our DFT code's match a calculation with all the electrons."}, "notes": ["Sites are numbered by element in the order of the structure's list, and are given only where an element's atoms differ by 0.05 e or more.", "A Bader charge is not an oxidation state: in a salt it's usually smaller, and in an alloy it also counts how the atoms share the space.", "Our own script averages the atoms' charges, and gives any maximum of the density on a bond between two like atoms of a non-metal or metalloid to those atoms.", "Electrons between the atoms, as in an electride, count as an atom's unless the density has a maximum there."], "values": {"mean_charges_e": {"Ca": 1.21, "Zn": -1.63, "Al": -1.99}, "charges_of_unlike_sites_e": {"Ca1": 1.17, "Ca2": 1.29, "Ca3": 1.16}, "mean_basin_volumes_Å3": {"Ca": 18.1, "Zn": 42.0, "Al": 46.9}}, "structure": {"cell": {"a": 5.276, "b": 20.56, "c": 5.282}, "sites": [["Ca", "4c", 0, 0.0739, 0.25], ["Ca", "4c", 0, 0.2496, 0.25], ["Ca", "4c", 0, 0.425, 0.25], ["Zn", "4c", 0, 0.661, 0.25], ["Al", "4c", 0, 0.8396, 0.25]], "relaxed_in": "r²SCAN", "starting_structure": "a calculated one from the Alexandria database"}, "ground_state": {"method": "r²SCAN", "program": "our DFT code", "energy_above_hull_meV_per_atom": 41, "magnetic_order": "none"}, "run_times": {"this_property": ["Our DFT code, r²SCAN single point with Bader charges (10 atoms, 320 k-points): 27 s on 4 vCPUs (AMD EPYC)."]}}